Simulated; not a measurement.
{"formula": "Hf3Mn2Co", "space_group": "Pmmm", "property": "barrier to an atom's migration", "of": {"atom": "Hf", "mechanism": "interstitial", "path": "the easiest"}, "method": {"name": "a search for hops in the learned potential PET-OMat, which gave no path to be calculated in r²SCAN", "program": "UPET 0.3.1 and ASE 3.30", "known_error": "For self-interstitials in our tests, plain r²SCAN was within 0.06 eV of the measured barrier in four pure metals, and 0.8 eV above it in platinum."}, "notes": ["The search ran in the learned potential PET-OMat, in a supercell of 48 atoms that repeats every 9.0 Å, with the crystal's lattice held. The interstitial and its saddles were then relaxed again in a cell of 288 atoms (16.0 Å), whose energies are given.", "Within one search, any second potential only recalculates the energies, with no atom moved, and its figures aren't given here.", "The values leave out spin–orbit coupling.", "The remaining notes are on the crystal's structure and ground state.", "r²SCAN puts the magnetic metals Cr, Fe and Co too low in energy beside many of their compounds, so one that has been made can seem unstable, most of all where that element is among its competing phases.", "r²SCAN can give a metal moments that are too large, or that the real one lacks, and can choose the wrong order."], "structure": {"cell": {"a": 3.186, "b": 6.399, "c": 9.528}, "sites": [["Hf", "2m", 0, 0.2321, 0], ["Hf", "4u", 0, 0.2459, 0.3331], ["Mn", "2s", 0.5, 0, 0.1731], ["Mn", "2t", 0.5, 0.5, 0.1531], ["Co", "1d", 0.5, 0, 0.5], ["Co", "1h", 0.5, 0.5, 0.5]], "relaxed_in": "r²SCAN", "starting_structure": "a calculated one from the Alexandria database"}, "values": {"barrier_eV": null}, "ground_state": {"method": "r²SCAN", "program": "dft", "energy_above_hull_meV_per_atom": 96, "magnetic_order": "ferrimagnetic"}, "notes_on_the_results": {"notes": ["No barrier is given, since in the learned potential PET-OMat the extra Hf takes a site of Mn and pushes that atom out, which would then move on in its place.", "The interstitial can rest in several forms. The lowest turned up only along one of the paths, and is at (0.50, 0.00, 0.14), with 3 Mn at 2.76 to 2.87 Å and 8 Hf at 2.88 to 3.05 Å (1 atom of Mn has moved 3.2 Å). Form A, which is 0.29 eV higher, is at (0.50, 0.00, 0.49), with 1 Co at 2.47 Å, 2 Mn at 2.82 to 3.16 Å and 8 Hf at 2.87 to 2.96 Å (1 atom of Co has moved 2.6 Å). Form B, which is 0.29 eV higher, is at (0.50, 0.50, 0.48), with 1 Co at 2.47 Å, 2 Mn at 2.82 to 3.16 Å and 8 Hf at 2.87 to 2.96 Å (1 atom of Co has moved 2.6 Å). Form C, which is 0.28 eV higher, is at (0.50, 0.03, 0.17), with 8 Hf at 2.77 to 3.01 Å and 5 Mn at 2.83 to 3.24 Å (1 atom of Mn has moved 3.0 Å). Form D, which is 0.44 eV higher, is at (0.50, 0.50, 0.17), with 1 Mn at 2.61 Å, 3 more Mn at 3.12 Å, 8 Hf at 2.87 to 2.96 Å and 1 Co at 3.18 Å (2 atoms of Mn have moved up to 2.7 Å). Form E, which is 1.91 eV higher, is a pair of Hf atoms 2.53 Å apart that share one Hf2 site. Form F, which is 1.91 eV higher, is a pair of Hf atoms 2.50 Å apart that share one Hf2 site.", "Energies are counted from the interstitial's lowest form. The interstitial's lowest hops are one from form F to form F, in which 3 atoms move together, by 1.38, 1.22 and 1.22 Å, with its saddle at 1.91 eV; one from form A to form F, in which 2 atoms move together, by 1.36 and 1.22 Å, at 1.91 eV; one from form F to form F, in which 3 atoms move, but not in step, by 2.26, 1.22 and 1.22 Å, at 1.91 eV; one from form E to form E, in which 3 atoms move together, by 1.37, 1.21 and 1.21 Å, at 1.92 eV; one from form E to form E, in which 3 atoms move, but not in step, by 2.24, 1.21 and 1.21 Å, at 1.93 eV. Of 40 candidate hops, 22 were followed to a saddle, and 3 of those proved to be several hops in a row. The search dropped 17 of the 40 beforehand, for lying over about 5 eV halfway or for sliding to another resting place.", "As the potential relaxes them, without DFT, the hops that it followed to a saddle cross the crystal in the ab plane at 1.99 eV, which fails a check and may be far off. That figure doesn't count as a value. As the potential relaxes it, a form of the interstitial has equivalent places 0.4 Å apart, which the search counts as one. No saddle was sought for the step between them, so if the path needs that step, the barrier may be higher. Every barrier, place, length and energy here, but the perfect crystal's, comes from structures that the learned potential relaxed and DFT didn't.", "The remaining notes are on the crystal's structure and ground state.", "The crystal's relaxation began in space group P4/mmm with 6 atoms in the primitive cell, and didn't keep that symmetry."]}, "run_times": {"this_property": ["The learned potential PET-OMat, relaxations and nudged elastic bands for an interstitial's hops, then single points of the smaller cell in MACE-MPA-0 (49 atoms, at least 22 paths, minima and saddles relaxed again with 289 atoms): 1.8 h on 16 vCPUs (AMD EPYC)."]}}